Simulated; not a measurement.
{"formula": "Hf3SiO8", "space_group": "I-42m", "property": "point defect", "of": {"defect": "interstitial O"}, "method": {"name": "HSE06 supercell at one k-point, with the atoms held where r²SCAN left them after a search in PBEsol, and corrected for its size", "program": "VASP 6.6.1, with our DFT code for the band gap and the permittivities, and pydefect 0.10.1 for the correction", "known_error": "This sort of defect wasn't checked systematically, but donors' levels deeper than 0.1 eV were 0.3 eV from measured ones on average, and anion vacancies' 0.5 eV."}, "notes": ["Charges from +4 to −2 were calculated, in a supercell of 96 atoms whose images lie 9.9 Å apart. There, at one mean-value k-point, away from Γ, VASP relaxed 22 defect structures with PBEsol, and then, with r²SCAN, the best at each charge that the defect held. A relaxation stops, often at its first step in the second functional, once it is predicted to gain under 4 meV more in the first or 8 meV in the second, and that gain is counted. One that runs out of steps may have up to 50 meV left. The size correction (after Kumagai and Oba) uses a static permittivity of 15 to 22 by axis.", "VASP then ran HSE06 on six of the defect's structures and on the perfect cell, with the atoms held. Those are the states that were stable in r²SCAN or might become so, and the hybrid hasn't tested any other charge. The valence-band top is the perfect cell's highest level, moved by r²SCAN's step from its k-point to the true top, and the gap of 6.3 eV is HSE06's by our DFT code. These values leave out spin–orbit coupling, which hardly changes the ground state's gap.", "Each charge's spin was chosen in PBEsol, at a k-point that splits degenerate levels, so a higher one may be the true one. Only its likeliest places were calculated, so a lower one may have been missed. Only the nearest neighbours are listed, so longer bonds may be left out.", "The remaining notes are on the crystal's structure and ground state.", "The gap in r²SCAN is typically 20 to 30% too narrow, by our tests."], "caution": "Some of these results are doubtful; see the notes after them.", "structure": {"cell": {"a": 4.934, "c": 10.405}, "sites": [["Hf", "2a", 0, 0, 0], ["Hf", "4d", 0, 0.5, 0.25], ["Si", "2b", 0, 0, 0.5], ["O", "8i", 0.19, 0.19, 0.1614], ["O", "8i", 0.2026, 0.2026, 0.4162]], "relaxed_in": "r²SCAN", "starting_structure": "an ordered model of a disordered alloy, made by putting other elements into a structure from the Materials Project or the Crystallography Open Database and relaxing it with the learned potential PET-OMat"}, "values": {"host_band_gap_eV": 6.32, "stable_charges": null, "transition_levels": [{"charges": "+2/+1", "above_valence_band_eV": 0.13, "below_conduction_band_eV": 6.19}, {"charges": "+1/0", "above_valence_band_eV": 1.04, "below_conduction_band_eV": 5.28}, {"charges": "0/-2", "above_valence_band_eV": 2.65, "below_conduction_band_eV": 3.67}]}, "ground_state": {"method": "r²SCAN", "program": "our DFT code", "energy_above_hull_meV_per_atom": 58, "magnetic_order": "none"}, "notes_on_the_results": {"notes": ["The study in r²SCAN has these doubts. A separate search, for the crystal's doping limits, found this defect lower, with a formation energy at the valence-band top of 14.16 eV at a charge of −3. So which charges are stable isn't settled, nor is any level or energy that this undercuts. The hybrid ran only on its structures, so a level beside a charge of −3 isn't settled here either.", "As the Fermi level rises through the gap, the defect's charge seems to go from +2 to +1, then 0, then −2. (+2/+1) lies 0.13 eV above the valence-band top and 6.19 eV below the conduction-band bottom. (+1/0) lies 1.04 eV above the valence-band top and 5.28 eV below the conduction-band bottom. (0/−2) lies 2.65 eV above the valence-band top and 3.67 eV below the conduction-band bottom. It takes more than one electron at once (negative U), and there the charge −1 lies 1.09 eV higher.", "Counting from the valence-band top, the study from r²SCAN's energies, in the same gap, has (+2/+1) at 0.22 eV; (+1/0) at 1.09 eV; (0/−2) at 2.48 eV.", "At a charge of −2, it has 5 Hf at 2.22 to 2.34 Å and 8 O at 2.26 to 2.60 Å, and 2 O atoms have moved 0.8 Å away from it. At a charge of 0, it has 1 O at 1.45 Å. At a charge of +1, with one unpaired electron and 79% of the atoms' spin on two O, it has 1 O at 1.34 Å, and one Si atom has moved 0.8 Å away from it. At a charge of +2, it has 2 O at 1.51 Å.", "At a charge of +3, HSE06 leaves a force of 1.7 eV/Å, net of any in the perfect cell, on an atom of a localised state that misses being stable by 0.12 eV, so that state might gain up to some tenths of an eV by relaxing.", "That near the valence-band top, and at so high a charge, (+2/+1) may not lie in the gap at all, given the error of the correction for the cell's size.", "In the study in r²SCAN, the last hole at a charge of +2 is bound hardly more deeply, if at all, than one that traps itself in the perfect crystal, which gains 0.67 eV with its self-interaction avoided. So it may belong or pass to the host, and that charge may not be stable. HSE06 often makes so wide a gap too narrow, by a few tenths of an eV or, in the widest, by over 2 eV, so levels may lie further from one edge or both than is given, and one just inside the true gap may be missed."]}, "run_times": {"this_property": ["Our DFT code, HSE06 single point with band energies (12 atoms, 75 k-points, bands at 5 k-points): 48 s on 16 vCPUs (AMD EPYC).", "Our DFT code, r²SCAN single point with band energies (12 atoms, 147 k-points, bands at 4 k-points): 10 s on 4 vCPUs (AMD EPYC).", "Our DFT code, r²SCAN DFPT Γ-point phonons, permittivity and Born charges with their ground state (12 atoms, 75 k-points, further k-points of its own for the field's response): 17 s on 16 vCPUs (AMD EPYC).", "pydefect, finite-size charge corrections, 27 runs: 2 to 3 s each on 4 vCPUs, summing to 63 s.", "Its runs, timed or not, include those on the perfect crystal, and the semilocal search for the defect's structures."]}}